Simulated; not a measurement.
{"formula": "CsCuScTe3", "space_group": "P2_1/m", "property": "Bader charges", "method": {"name": "r²SCAN+rVV10, with Bader's analysis of the density", "program": "our DFT code", "known_error": "In our tests on over 100 crystals, our DFT code's and VASP's mean charges of an element differed by 0.01 e in the median, and by about 0.3 e at most, in perchlorates, where our DFT code's match a calculation with all the electrons."}, "notes": ["Sites are numbered by element in the order of the structure's list, and are given only where an element's atoms differ by 0.05 e or more.", "A Bader charge is not an oxidation state: in a salt it's usually smaller, and in an alloy it also counts how the atoms share the space.", "Our own script averages the atoms' charges, and gives any maximum of the density on a bond between two like atoms of a non-metal or metalloid to those atoms.", "Electrons between the atoms, as in an electride, count as an atom's unless the density has a maximum there.", "The values leave out spin–orbit coupling."], "structure": {"cell": {"a": 10.261, "b": 4.082, "c": 10.623, "beta": 116.99}, "sites": [["Cs", "2e", 0.2214, 0.25, 0.2473], ["Cu", "2e", 0.0774, 0.25, 0.5928], ["Sc", "2e", 0.6757, 0.25, 0.146], ["Te", "2e", 0.1245, 0.25, 0.8543], ["Te", "2e", 0.5212, 0.25, 0.8392], ["Te", "2e", 0.7936, 0.25, 0.455]], "relaxed_in": "r²SCAN+rVV10", "starting_structure": "a calculated one from the Alexandria database"}, "values": {"mean_charges_e": {"Cs": 0.77, "Cu": 0.21, "Sc": 1.67, "Te": -0.89}, "charges_of_unlike_sites_e": {"Te1": -0.98, "Te2": -1.08, "Te3": -0.6}, "mean_basin_volumes_Å3": {"Cs": 38.4, "Cu": 15.0, "Sc": 11.6, "Te": 42.7}}, "ground_state": {"method": "r²SCAN+rVV10", "program": "our DFT code", "energy_above_hull_meV_per_atom": 17, "magnetic_order": "none"}, "notes_on_the_results": {"notes": ["The basins leave out 3% of the cell, where the density is under 0.001 electrons per bohr³."]}, "run_times": {"this_property": ["Our DFT code, r²SCAN+rVV10 single point with Bader charges (12 atoms, 240 k-points): 19 s on 16 vCPUs (AMD EPYC)."]}}